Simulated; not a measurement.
{"formula": "Sr2ZrTaO6", "space_group": "C2/m", "property": "surface energy and work function", "of": {"face": "(0 0 1)", "termination": "half a plane of Zr, with O at 0.92 Å beneath it as cut"}, "method": {"name": "r²SCAN on a slab", "program": "dft", "known_error": "In our r²SCAN tests, work functions were 0.2 eV too low on average and up to 0.7 (37 faces of 16 crystals), and five elements' mean surface energies within 21% of measurement; compounds' are untested."}, "notes": ["The surface stress is rough: in our test on one face of a metal, it went from 0.8 to 1.9 N/m with the mesh and the thickness.", "The cut leaves half of one plane on each side, and a face that ends in a whole plane can have very different values.", "The cut breaks 20.9 Sr–O (2.57 to 3.10 Å) and 10.5 Zr–O (2.10 to 2.11 Å) bonds per nm², for the two new faces together.", "The slab is bare and stoichiometric. A learned potential (PET-OMat) chose its cut and starting positions, from which r²SCAN relaxed it, with its middle held. A reconstruction may have been missed, and no other thickness was tried.", "The values leave out spin–orbit coupling."], "caution": "Some of these results are doubtful; see the notes after them.", "structure": {"cell": {"a": 9.946, "b": 5.759, "c": 5.79, "beta": 125.45}, "sites": [["Sr", "4i", 0.2494, 0, 0.7438], ["Zr", "2a", 0, 0, 0], ["Ta", "2d", 0, 0.5, 0.5], ["O", "4i", 0.2561, 0, 0.1942], ["O", "8j", 0.0329, 0.2551, 0.2891]], "relaxed_in": "r²SCAN", "starting_structure": "a calculated one from the Alexandria database", "slab": {"atoms": 60, "thickness_A": 14.2, "surface_cell": {"a": 5.75, "b": 9.97, "gamma": 89.9}}}, "values": {"surface_energy_J_per_m2": 1.43, "work_function_eV": 2.35, "tensile_surface_stress_averaged_over_directions_N_per_m": 0.4, "outer_atoms_move_out_from_slab_middle_A": {"Zr": -0.57}}, "ground_state": {"method": "r²SCAN", "program": "dft", "energy_above_hull_meV_per_atom": 47, "magnetic_order": "none"}, "notes_on_the_results": {"notes": ["Those differ slightly, which adds to the error of any difference between the runs, and can by itself fail a check.", "Relaxing moves O atoms by up to 1.3 Å, so the values are of a face that has rearranged, and may no longer end as it was cut.", "Another cut of this face gives 1.43 J/m².", "The remaining notes are on the crystal's structure and ground state.", "The crystal's relaxation began in space group P-1 with 10 atoms in the primitive cell, and ended within 0.03 Å of the higher symmetry of space group C2/m."]}, "run_times": {"this_property": ["The learned potential PET-OMat, first guess at the structure, which DFT may not use (10 atoms): 8 s on 4 vCPUs (AMD EPYC).", "The learned potential PET-OMat, screening and relaxations of candidate slabs, 3 runs (at most 112 atoms): from 1.8 min (1 face) to 6.1 min (12 faces) on 16 vCPUs, summing to 10 min.", "r²SCAN relaxation in a fixed cell (30 atoms, 49 k-points, cell with vacuum, 7 steps): 5.1 min on 16 vCPUs (AMD EPYC).", "r²SCAN single point (30 atoms, 100 k-points, cell with vacuum): 2.2 min on 16 vCPUs (Intel Xeon).", "r²SCAN single point, 7 runs: from 28 s (10 atoms, 1,600 k-points) to 97 s (60 atoms, 60 k-points, cell with vacuum) on 16 vCPUs, summing to 7.6 min.", "r²SCAN relaxation in a fixed cell, 3 runs (60 atoms, 28 k-points, cell with vacuum): from 77 s (8 steps) to 2.7 min (11 steps) on 16 vCPUs (AMD EPYC), summing to 6.2 min.", "Together these used 8.4 vCPU-hours.", "These runs were for 4 cuts of its faces together."]}}